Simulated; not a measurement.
{"material": "amorphous Tm₀.₇Al₀.₃O₀.₉₁N₀.₃₉ on Si", "family": "amorphous insulators on silicon, germanium and other cubic channels", "design": {"channel": "Si", "host": "Tm", "guest": "Al", "share": 0.3, "nitrogen": 0.3}, "what": "one periodic stack of amorphous Tm₀.₇Al₀.₃O₀.₉₁N₀.₃₉ and Si(001), with two interfaces", "formula": "Al16Tm37N25O58Si88", "method": "A stack is periodic, with two abrupt interfaces on Si(001), and has no native oxide, interlayer, hydrogen or fixed charge. The insulator has just enough extra anions to take the electrons of the faces' cut bonds. The insulator was melted and quenched between the faces by the learned potential PET-MAD, with every mass set to 25 u, under restraints that keep the channel whole, its back bonds free of anions, the anions apart and the film unpolarised. Then r²SCAN relaxed it for up to about eight steps at one k-point, with the channel's inner planes held, and lined up the two sides by the potentials at their atoms. The insulator's edges are medians over 6 cells of the glass alone, which PET-MAD quenched and r²SCAN relaxed. They are from PBE0 with 1/ε∞ of exact exchange, in one snapshot of PET-MAD's zero-point and 300 K vibrations. The channel's edges are HSE06's at r²SCAN's lattice, with the valence edge raised as spin–orbit coupling raises r²SCAN's. The code is our DFT code, but for the channel's lattice and spin–orbit shift and the glass's ε∞, which are VASP's.", "check_against_measurements": {"summary": "This method failed its check, against internal photoemission from one group on 12 channels and photoemission from seven groups on silicon. Between channels, a change in the insulator's conduction edge over the channel's valence edge was 0.68 eV off (root mean square), where 0.5 was allowed and predicting no change gives 0.70. A change of insulator was 0.69 eV off for electrons, against 0.64, and 0.87 for holes, against 0.92. Without silica, both were about twice as far off as predicting no change. Against internal photoemission, the conduction edges of insulators other than silica lay 0.5 eV too low on silicon, on average, and 0.5 eV too high on germanium. Barriers for holes were 0.7 eV too high on average, and Al₂O₃'s and HfO₂'s on silicon 0.9 to 2.3 eV too high. Nine of the alloy channels weren't compared, SiGe among them. The channel's gap, which the barrier for electrons subtracts, is unchecked, as are the density, the permittivity and the bonds.", "properties": {}}, "known_limit": "Where our DFT code holds a lanthanide's 4f shell in the core, it uses pslibrary's PAW files with an added f projector. That projector was set by agreement with VASP, so a repeat in VASP isn't wholly independent.", "caveats": ["The potential feels no long-range field, and it sets where the ions near the interface end up, and so the interface's dipole. Melting eight pairs again in r²SCAN moved their mean barriers by up to 0.7 eV, and the standard errors leave that out.", "A stack has a gap if r²SCAN gives it over 0.3 eV at its one k-point. The others are averaged in, and the mean is unsound if they are the majority.", "The learned potential treated Tm as Lu. DFT has Tm with its 4f shell in the core, so the edges leave out any 4f levels.", "By our own rule, a cell is partly crystallised if its cations' strongest Bragg peak is over half a perfect crystal's. Glassy ones have 0.15 to 0.4 of it, and some lie between.", "The hybrid's gaps of these glasses can miss those of real films by about 2 eV either way. Silica's is 9.9 eV against a measured 8.9 (Afanas'ev and Stesmans, 2000)."], "this_stack": {"electron_barrier_ev": 1.489, "hole_barrier_ev": 1.595, "r2scan_gap_at_one_k_point_ev": 0.428}, "mean_of_all_stacks": {"electron_barrier_ev": 1.471, "hole_barrier_ev": 1.612, "percent_with_a_gap": 70.0}, "partly_crystallised": false, "strongest_bragg_peak_of_the_cations": 0.182, "mean_atom_of_the_channel_faces": {"bonds_to_insulator_anions": 1.875, "bonds_to_insulator_cations": 0.062, "bonds_along_the_face": 0.0, "share_with_under_four_bonds": 0.125}, "largest_force_left_ev_angstrom": 0.694, "quench_ps": 14.1, "structure_from_learned_potential": {"lattice_angstrom": [[10.88, 0.0, 0.0], [0.0, 10.88, 0.0], [0.0, 0.0, 31.495]], "sites_fractional": [["Si", 0.9829, 0.0046, 0.4243], ["Si", 0.2766, 0.2696, 0.4365], ["Si", 0.9987, 0.5263, 0.4335], ["Si", 0.2108, 0.727, 0.4387], ["Si", 0.544, 0.0397, 0.4347], ["Si", 0.7068, 0.2029, 0.4172], ["Si", 0.4727, 0.4906, 0.4269], ["Si", 0.7929, 0.7888, 0.4458], ["Si", 0.116, 0.3722, 0.3947], ["Si", 0.3793, 0.1235, 0.3922], ["Si", 0.1239, 0.8739, 0.3897], ["Si", 0.3593, 0.6345, 0.3895], ["Si", 0.6155, 0.3764, 0.3845], ["Si", 0.8663, 0.1207, 0.3776], ["Si", 0.629, 0.8721, 0.3965], ["Si", 0.8699, 0.6404, 0.3904], ["Si", 0.0022, 0.2539, 0.345], ["Si", 0.2518, 0.9993, 0.3477], ["Si", 1.0, 0.7525, 0.3454], ["Si", 0.2428, 0.4971, 0.3477], ["Si", 0.4941, 0.2455, 0.3442], ["Si", 0.7394, 0.9859, 0.3434], ["Si", 0.4998, 0.7517, 0.3489], ["Si", 0.7506, 0.5048, 0.3465], ["Si", 0.125, 0.125, 0.3023], ["Si", 0.375, 0.375, 0.3023], ["Si", 0.125, 0.625, 0.3023], ["Si", 0.375, 0.875, 0.3023], ["Si", 0.625, 0.125, 0.3023], ["Si", 0.875, 0.375, 0.3023], ["Si", 0.625, 0.625, 0.3023], ["Si", 0.875, 0.875, 0.3023], ["Si", 0.0, 0.0, 0.2591], ["Si", 0.25, 0.25, 0.2591], ["Si", 0.0, 0.5, 0.2591], ["Si", 0.25, 0.75, 0.2591], ["Si", 0.5, 0.0, 0.2591], ["Si", 0.75, 0.25, 0.2591], ["Si", 0.5, 0.5, 0.2591], ["Si", 0.75, 0.75, 0.2591], ["Si", 0.125, 0.375, 0.2159], ["Si", 0.375, 0.125, 0.2159], ["Si", 0.125, 0.875, 0.2159], ["Si", 0.375, 0.625, 0.2159], ["Si", 0.625, 0.375, 0.2159], ["Si", 0.875, 0.125, 0.2159], ["Si", 0.625, 0.875, 0.2159], ["Si", 0.875, 0.625, 0.2159], ["Si", 0.0, 0.25, 0.1727], ["Si", 0.25, 0.0, 0.1727], ["Si", 0.0, 0.75, 0.1727], ["Si", 0.25, 0.5, 0.1727], ["Si", 0.5, 0.25, 0.1727], ["Si", 0.75, 0.0, 0.1727], ["Si", 0.5, 0.75, 0.1727], ["Si", 0.75, 0.5, 0.1727], ["Si", 0.125, 0.125, 0.1295], ["Si", 0.375, 0.375, 0.1295], ["Si", 0.125, 0.625, 0.1295], ["Si", 0.375, 0.875, 0.1295], ["Si", 0.625, 0.125, 0.1295], ["Si", 0.875, 0.375, 0.1295], ["Si", 0.625, 0.625, 0.1295], ["Si", 0.875, 0.875, 0.1295], ["Si", 0.0018, 0.9956, 0.082], ["Si", 0.2502, 0.2513, 0.085], ["Si", 0.0018, 0.495, 0.085], ["Si", 0.2523, 0.7501, 0.0855], ["Si", 0.4981, 0.0019, 0.0862], ["Si", 0.7528, 0.2492, 0.0838], ["Si", 0.5034, 0.4929, 0.0859], ["Si", 0.7523, 0.7514, 0.0861], ["Si", 0.1215, 0.366, 0.0386], ["Si", 0.3817, 0.1328, 0.0418], ["Si", 0.1416, 0.876, 0.0376], ["Si", 0.3745, 0.6152, 0.0445], ["Si", 0.6344, 0.3806, 0.0395], ["Si", 0.8667, 0.1172, 0.0373], ["Si", 0.6199, 0.8733, 0.044], ["Si", 0.879, 0.6251, 0.0436], ["Si", 0.0111, 0.2212, 0.9945], ["Si", 0.2488, 0.0327, 0.9942], ["Si", 0.0314, 0.7201, 0.0015], ["Si", 0.2389, 0.5103, 0.9985], ["Si", 0.5253, 0.238, 0.9971], ["Si", 0.7173, 0.0055, 0.9944], ["Si", 0.5082, 0.731, 0.0027], ["Si", 0.7329, 0.5357, 0.9952], ["N", 0.9195, 0.1076, 0.7803], ["O", 0.8886, 0.1809, 0.5399], ["O", 0.7533, 0.9335, 0.9497], ["O", 0.4846, 0.9212, 0.8858], ["Tm", 0.8718, 0.8087, 0.6555], ["Al", 0.0892, 0.9798, 0.6791], ["Al", 0.2222, 0.6381, 0.9291], ["Tm", 0.4137, 0.1726, 0.5365], ["O", 0.7455, 0.1218, 0.7034], ["N", 0.5946, 0.2752, 0.528], ["N", 0.4234, 0.0946, 0.709], ["Tm", 0.3302, 0.2518, 0.8183], ["Tm", 0.3039, 0.7987, 0.5438], ["O", 0.1762, 0.7425, 0.5937], ["O", 0.916, 0.6918, 0.881], ["Tm", 0.381, 0.7302, 0.7385], ["Tm", 0.1944, 0.7103, 0.6632], ["Tm", 0.3922, 0.4894, 0.6427], ["O", 0.3275, 0.9861, 0.564], ["N", 0.2297, 0.7834, 0.9015], ["O", 0.9535, 0.7561, 0.9591], ["N", 0.5363, 0.5158, 0.5997], ["N", 0.696, 0.7981, 0.6867], ["N", 0.2535, 0.2854, 0.8853], ["O", 0.1988, 0.6432, 0.7285], ["Tm", 0.679, 0.4076, 0.486], ["O", 0.0894, 0.8489, 0.8059], ["O", 0.297, 0.4518, 0.8098], ["N", 0.6514, 0.0764, 0.7897], ["O", 0.4749, 0.1503, 0.849], ["Al", 0.3717, 0.3754, 0.9137], ["O", 0.2597, 0.2223, 0.485], ["N", 0.7371, 0.2243, 0.8759], ["O", 0.7636, 0.8783, 0.8651], ["O", 0.6871, 0.5173, 0.8106], ["O", 0.8487, 0.7007, 0.7787], ["Tm", 0.6188, 0.4141, 0.7229], ["O", 0.0433, 0.098, 0.4569], ["N", 0.7811, 0.485, 0.9474], ["Tm", 0.3752, 0.0256, 0.6463], ["O", 0.5184, 0.5799, 0.7469], ["O", 0.7427, 0.3544, 0.6597], ["Al", 0.8623, 0.5938, 0.5129], ["N", 0.2916, 0.877, 0.6963], ["N", 0.7024, 0.9621, 0.5575], ["O", 0.7495, 0.145, 0.6147], ["O", 0.9705, 0.2603, 0.6625], ["Tm", 0.7672, 0.6899, 0.8411], ["O", 0.0739, 0.0229, 0.5494], ["O", 0.7156, 0.7094, 0.5919], ["N", 0.4873, 0.2936, 0.9474], ["O", 0.5388, 0.8476, 0.7605], ["O", 0.7777, 0.2476, 0.4607], ["Tm", 0.0691, 0.1879, 0.5137], ["O", 0.9437, 0.39, 0.8721], ["Tm", 0.8033, 0.0535, 0.8385], ["O", 0.1396, 0.2537, 0.7965], ["Al", 0.9017, 0.2421, 0.8933], ["O", 0.8932, 0.4887, 0.4705], ["N", 0.9866, 0.08, 0.8763], ["O", 0.7457, 0.3116, 0.7648], ["O", 0.4898, 0.4144, 0.872], ["O", 0.2719, 0.7919, 0.4794], ["Tm", 0.1844, 0.4653, 0.7519], ["O", 0.3771, 0.381, 0.44], ["Tm", 0.1237, 0.4082, 0.848], ["O", 0.7725, 0.5383, 0.7186], ["Tm", 0.4857, 0.106, 0.915], ["Al", 0.1939, 0.0626, 0.5824], ["Al", 0.6182, 0.0518, 0.6034], ["O", 0.9818, 0.5994, 0.5472], ["Al", 0.6055, 0.6146, 0.56], ["O", 0.9224, 0.8299, 0.5844], ["N", 0.1776, 0.0699, 0.6391], ["N", 0.5331, 0.0189, 0.4891], ["Tm", 0.4829, 0.5621, 0.8221], ["Tm", 0.6151, 0.2676, 0.8182], ["N", 0.313, 0.0274, 0.9425], ["Tm", 0.566, 0.7437, 0.6359], ["Tm", 0.0329, 0.7357, 0.7573], ["N", 0.7875, 0.7471, 0.4983], ["N", 0.1264, 0.6084, 0.9774], ["O", 0.1432, 0.5574, 0.8885], ["Tm", 0.1512, 0.1388, 0.9166], ["O", 0.2012, 0.4712, 0.6395], ["O", 0.876, 0.916, 0.4457], ["N", 0.5009, 0.7559, 0.5489], ["Tm", 0.9569, 0.5499, 0.9238], ["Al", 0.7731, 0.1497, 0.7575], ["O", 0.3121, 0.4991, 0.9484], ["O", 0.5484, 0.538, 0.4671], ["Tm", 0.9066, 0.4693, 0.6736], ["Al", 0.3977, 0.2562, 0.7175], ["Tm", 0.0394, 0.2277, 0.7364], ["O", 0.6284, 0.6464, 0.9829], ["O", 0.7263, 0.5254, 0.5351], ["Al", 0.2934, 0.0098, 0.734], ["O", 0.3083, 0.038, 0.7914], ["Al", 0.3522, 0.8724, 0.9227], ["Al", 0.8131, 0.2052, 0.6615], ["O", 0.4723, 0.3046, 0.7674], ["O", 0.9767, 0.6386, 0.6404], ["Tm", 0.487, 0.9684, 0.8157], ["N", 0.4521, 0.7893, 0.958], ["Tm", 0.6792, 0.6997, 0.7434], ["N", 0.9989, 0.423, 0.7309], ["N", 0.1231, 0.1195, 0.9835], ["Tm", 0.1861, 0.7087, 0.8407], ["O", 0.9725, 0.2623, 0.9448], ["O", 0.1308, 0.0497, 0.7297], ["O", 0.0377, 0.823, 0.6944], ["Tm", 0.6501, 0.3774, 0.9134], ["Tm", 0.7171, 0.1311, 0.511], ["Tm", 0.1587, 0.2806, 0.6393], ["O", 0.5559, 0.9427, 0.6396], ["Al", 0.0226, 0.691, 0.5878], ["Tm", 0.9189, 0.8782, 0.91], ["O", 0.0633, 0.5652, 0.8006], ["Tm", 0.9082, 0.0359, 0.5858], ["O", 0.2071, 0.2241, 0.5706], ["O", 0.9347, 0.9989, 0.6535], ["Tm", 0.6175, 0.3276, 0.5975], ["Tm", 0.6006, 0.9804, 0.7126], ["Tm", 0.6128, 0.7959, 0.9182], ["N", 0.1071, 0.6211, 0.4494], ["Tm", 0.8685, 0.4799, 0.7788], ["Al", 0.784, 0.8094, 0.5544], ["O", 0.6113, 0.1119, 0.9776], ["O", 0.588, 0.6768, 0.867], ["O", 0.474, 0.3565, 0.6819], ["O", 0.3552, 0.714, 0.8073], ["O", 0.3992, 0.6676, 0.6661], ["N", 0.49, 0.1638, 0.6021], ["Al", 0.5675, 0.8943, 0.5263], ["O", 0.237, 0.297, 0.7115], ["Tm", 0.0885, 0.0467, 0.8086]]}, "structure_after_r2scan": {"lattice_angstrom": [[10.88, 0.0, 0.0], [0.0, 10.88, 0.0], [0.0, 0.0, 31.495]], "sites_fractional": [["Si", 0.9822, 0.0035, 0.4266], ["Si", 0.2792, 0.27, 0.438], ["Si", 0.9995, 0.5252, 0.4355], ["Si", 0.214, 0.7274, 0.4405], ["Si", 0.5459, 0.0414, 0.4373], ["Si", 0.7112, 0.2047, 0.4183], ["Si", 0.4723, 0.4919, 0.4292], ["Si", 0.7929, 0.7864, 0.4479], ["Si", 0.1175, 0.3711, 0.3957], ["Si", 0.3813, 0.1241, 0.3934], ["Si", 0.1244, 0.8749, 0.3903], ["Si", 0.361, 0.6344, 0.3897], ["Si", 0.616, 0.3775, 0.3854], ["Si", 0.8681, 0.1196, 0.378], ["Si", 0.6291, 0.8726, 0.3978], ["Si", 0.8691, 0.6405, 0.3917], ["Si", 0.003, 0.2538, 0.3455], ["Si", 0.2532, 0.0004, 0.3483], ["Si", 0.0002, 0.752, 0.3466], ["Si", 0.2426, 0.4972, 0.3486], ["Si", 0.4947, 0.246, 0.3451], ["Si", 0.7401, 0.9854, 0.3444], ["Si", 0.5006, 0.7527, 0.3494], ["Si", 0.751, 0.5054, 0.3472], ["Si", 0.125, 0.125, 0.3023], ["Si", 0.375, 0.375, 0.3023], ["Si", 0.125, 0.625, 0.3023], ["Si", 0.375, 0.875, 0.3023], ["Si", 0.625, 0.125, 0.3023], ["Si", 0.875, 0.375, 0.3023], ["Si", 0.625, 0.625, 0.3023], ["Si", 0.875, 0.875, 0.3023], ["Si", 0.0, 0.0, 0.2591], ["Si", 0.25, 0.25, 0.2591], ["Si", 0.0, 0.5, 0.2591], ["Si", 0.25, 0.75, 0.2591], ["Si", 0.5, 0.0, 0.2591], ["Si", 0.75, 0.25, 0.2591], ["Si", 0.5, 0.5, 0.2591], ["Si", 0.75, 0.75, 0.2591], ["Si", 0.125, 0.375, 0.2159], ["Si", 0.375, 0.125, 0.2159], ["Si", 0.125, 0.875, 0.2159], ["Si", 0.375, 0.625, 0.2159], ["Si", 0.625, 0.375, 0.2159], ["Si", 0.875, 0.125, 0.2159], ["Si", 0.625, 0.875, 0.2159], ["Si", 0.875, 0.625, 0.2159], ["Si", 0.0, 0.25, 0.1727], ["Si", 0.25, 0.0, 0.1727], ["Si", 0.0, 0.75, 0.1727], ["Si", 0.25, 0.5, 0.1727], ["Si", 0.5, 0.25, 0.1727], ["Si", 0.75, 0.0, 0.1727], ["Si", 0.5, 0.75, 0.1727], ["Si", 0.75, 0.5, 0.1727], ["Si", 0.125, 0.125, 0.1295], ["Si", 0.375, 0.375, 0.1295], ["Si", 0.125, 0.625, 0.1295], ["Si", 0.375, 0.875, 0.1295], ["Si", 0.625, 0.125, 0.1295], ["Si", 0.875, 0.375, 0.1295], ["Si", 0.625, 0.625, 0.1295], ["Si", 0.875, 0.875, 0.1295], ["Si", 0.002, 0.9979, 0.0831], ["Si", 0.2473, 0.2552, 0.0861], ["Si", 0.9964, 0.5001, 0.0856], ["Si", 0.2506, 0.7516, 0.0869], ["Si", 0.496, 0.0048, 0.0868], ["Si", 0.753, 0.2522, 0.0837], ["Si", 0.5062, 0.4936, 0.0866], ["Si", 0.7458, 0.755, 0.0852], ["Si", 0.116, 0.3711, 0.0408], ["Si", 0.3871, 0.1458, 0.0443], ["Si", 0.147, 0.8846, 0.0397], ["Si", 0.3703, 0.6128, 0.0478], ["Si", 0.6428, 0.3933, 0.0386], ["Si", 0.8676, 0.1182, 0.0381], ["Si", 0.6056, 0.873, 0.0422], ["Si", 0.8784, 0.6337, 0.0428], ["Si", 0.0149, 0.224, 0.9967], ["Si", 0.2574, 0.043, 0.9983], ["Si", 0.0359, 0.7323, 0.0039], ["Si", 0.2336, 0.5133, 0.0018], ["Si", 0.531, 0.2523, 0.9988], ["Si", 0.7116, 0.0082, 0.9972], ["Si", 0.4867, 0.7254, 0.0007], ["Si", 0.7343, 0.5547, 0.9912], ["N", 0.9254, 0.1109, 0.7847], ["O", 0.8922, 0.185, 0.5431], ["O", 0.7297, 0.942, 0.9512], ["O", 0.4837, 0.9231, 0.8896], ["Tm", 0.8771, 0.8107, 0.6576], ["Al", 0.1043, 0.9724, 0.6821], ["Al", 0.2494, 0.6674, 0.9357], ["Tm", 0.4255, 0.1712, 0.5352], ["O", 0.7543, 0.1201, 0.7062], ["N", 0.6033, 0.274, 0.5276], ["N", 0.4284, 0.0942, 0.7109], ["Tm", 0.3376, 0.2517, 0.8203], ["Tm", 0.3065, 0.8052, 0.5461], ["O", 0.1822, 0.7399, 0.5964], ["O", 0.9647, 0.6826, 0.8827], ["Tm", 0.383, 0.7323, 0.741], ["Tm", 0.191, 0.6995, 0.6664], ["Tm", 0.3944, 0.4897, 0.6442], ["O", 0.3313, 0.9925, 0.5678], ["N", 0.1988, 0.8196, 0.906], ["O", 0.9517, 0.775, 0.9639], ["N", 0.5414, 0.5179, 0.6017], ["N", 0.7011, 0.7971, 0.6908], ["N", 0.2627, 0.2862, 0.888], ["O", 0.2015, 0.6465, 0.7337], ["Tm", 0.6852, 0.4106, 0.4859], ["O", 0.0813, 0.8508, 0.8093], ["O", 0.308, 0.4517, 0.8105], ["N", 0.6603, 0.0687, 0.7926], ["O", 0.4848, 0.1513, 0.8513], ["Al", 0.375, 0.3802, 0.9184], ["O", 0.2634, 0.2199, 0.4863], ["N", 0.7439, 0.2228, 0.8796], ["O", 0.7877, 0.8602, 0.872], ["O", 0.6956, 0.4808, 0.8277], ["O", 0.8477, 0.6853, 0.7882], ["Tm", 0.6237, 0.4116, 0.7244], ["O", 0.0388, 0.0963, 0.4601], ["N", 0.7824, 0.5244, 0.9409], ["Tm", 0.3816, 0.0289, 0.6463], ["O", 0.5291, 0.5813, 0.7546], ["O", 0.7416, 0.3576, 0.6642], ["Al", 0.8654, 0.593, 0.5157], ["N", 0.2863, 0.8791, 0.6976], ["N", 0.7083, 0.962, 0.5598], ["O", 0.7562, 0.1455, 0.6178], ["O", 0.9693, 0.2666, 0.6651], ["Tm", 0.7899, 0.665, 0.8529], ["O", 0.0806, 0.0285, 0.5514], ["O", 0.7209, 0.7111, 0.5943], ["N", 0.5019, 0.3016, 0.948], ["O", 0.5371, 0.852, 0.7618], ["O", 0.7853, 0.2505, 0.461], ["Tm", 0.0715, 0.1941, 0.5156], ["O", 0.9575, 0.3954, 0.8765], ["Tm", 0.8095, 0.0446, 0.8439], ["O", 0.1458, 0.2591, 0.7992], ["Al", 0.9108, 0.2434, 0.8955], ["O", 0.8978, 0.4881, 0.4734], ["N", 0.996, 0.0848, 0.8792], ["O", 0.7512, 0.3075, 0.7657], ["O", 0.4802, 0.4345, 0.8779], ["O", 0.2736, 0.7929, 0.4811], ["Tm", 0.1912, 0.4639, 0.7537], ["O", 0.3746, 0.3853, 0.4431], ["Tm", 0.1402, 0.4183, 0.8518], ["O", 0.7765, 0.5385, 0.725], ["Tm", 0.5088, 0.1137, 0.9178], ["Al", 0.198, 0.0727, 0.5847], ["Al", 0.6254, 0.0536, 0.6047], ["O", 0.9853, 0.5987, 0.5499], ["Al", 0.6091, 0.6177, 0.5617], ["O", 0.929, 0.8307, 0.5861], ["N", 0.1817, 0.0773, 0.6418], ["N", 0.5361, 0.0193, 0.4919], ["Tm", 0.4811, 0.5648, 0.8255], ["Tm", 0.6271, 0.2662, 0.8197], ["N", 0.332, 0.0365, 0.9488], ["Tm", 0.5715, 0.7451, 0.6386], ["Tm", 0.0309, 0.73, 0.7616], ["N", 0.7915, 0.745, 0.5007], ["N", 0.1337, 0.6229, 0.9799], ["O", 0.1905, 0.567, 0.8932], ["Tm", 0.164, 0.1389, 0.9191], ["O", 0.1983, 0.4822, 0.649], ["O", 0.8794, 0.9113, 0.448], ["N", 0.5046, 0.7587, 0.5521], ["Tm", 0.982, 0.5432, 0.929], ["Al", 0.7804, 0.144, 0.7606], ["O", 0.3129, 0.4876, 0.9573], ["O", 0.5482, 0.5398, 0.4692], ["Tm", 0.9086, 0.4723, 0.6772], ["Al", 0.4011, 0.2554, 0.7195], ["Tm", 0.043, 0.2259, 0.7387], ["O", 0.6181, 0.6575, 0.9821], ["O", 0.7294, 0.5239, 0.5377], ["Al", 0.2971, 0.0114, 0.7356], ["O", 0.3138, 0.0377, 0.7935], ["Al", 0.3448, 0.8863, 0.9234], ["Al", 0.813, 0.2098, 0.6645], ["O", 0.4801, 0.3023, 0.769], ["O", 0.983, 0.6408, 0.6426], ["Tm", 0.4894, 0.9659, 0.8184], ["N", 0.4117, 0.7541, 0.9533], ["Tm", 0.6845, 0.7049, 0.7492], ["N", 0.0025, 0.4253, 0.7344], ["N", 0.1302, 0.1262, 0.9868], ["Tm", 0.1834, 0.7169, 0.846], ["O", 0.977, 0.2737, 0.948], ["O", 0.1347, 0.0492, 0.7332], ["O", 0.0384, 0.8167, 0.6989], ["Tm", 0.6586, 0.3997, 0.9064], ["Tm", 0.7281, 0.1293, 0.5106], ["Tm", 0.1573, 0.2848, 0.6419], ["O", 0.5644, 0.9456, 0.6421], ["Al", 0.0275, 0.6923, 0.5897], ["Tm", 0.9649, 0.8681, 0.9078], ["O", 0.0722, 0.5639, 0.8048], ["Tm", 0.9168, 0.0375, 0.5889], ["O", 0.202, 0.2351, 0.5741], ["O", 0.9488, 0.9946, 0.656], ["Tm", 0.6271, 0.331, 0.5961], ["Tm", 0.6063, 0.9826, 0.7148], ["Tm", 0.6134, 0.7966, 0.9197], ["N", 0.1087, 0.6217, 0.4495], ["Tm", 0.8732, 0.4712, 0.7838], ["Al", 0.7903, 0.8103, 0.5565], ["O", 0.6143, 0.1244, 0.9846], ["O", 0.5987, 0.6858, 0.8661], ["O", 0.4736, 0.36, 0.6849], ["O", 0.3578, 0.723, 0.8124], ["O", 0.4064, 0.6641, 0.6716], ["N", 0.4988, 0.1673, 0.6022], ["Al", 0.5739, 0.8937, 0.5283], ["O", 0.2403, 0.2941, 0.714], ["Tm", 0.0944, 0.0492, 0.8113]]}, "definitions": "The barrier for holes is the channel's valence edge less the insulator's, and that for electrons is the insulator's conduction edge less the channel's. By our own rule, the glass's valence edge passes over one filled level for every 20 anions, which in oxides usually puts it 0.2 to 0.7 eV under the highest, and with nitrogen can put it further. Its conduction edge passes over up to as many empty levels that are spread over fewer than ten atoms.", "run_times": ["r²SCAN and HSE06 on the channel's crystal in our DFT code (8 atoms): 26 s on 16 vCPUs (Intel Xeon).", "melt, quench and vibrations of the glass with PET-MAD, 6 runs (106 atoms): 1,789 to 2,173 s each on 4 vCPUs (AMD EPYC).", "r²SCAN relaxation of the glass in our DFT code, 6 runs (106 atoms): 152 to 330 s each on 16 vCPUs (AMD EPYC, Intel Xeon).", "levels of the glass in our DFT code, once with HSE06 and twice with dielectric-dependent PBE0, 6 runs (106 atoms): 190 to 588 s each on 16 vCPUs (AMD EPYC, Intel Xeon).", "melt and quench of the insulator on the channel with PET-MAD, 10 runs (224 atoms): 635 to 2,392 s each on 16 vCPUs (AMD EPYC, Intel Xeon).", "r²SCAN relaxation of the stack in our DFT code, 10 runs (224 atoms): 173 to 443 s each on 16 vCPUs (AMD EPYC, Intel Xeon)."]}